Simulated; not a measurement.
{"formula": "AcAlTeO6", "space_group": "P-31c", "property": "Bader charges", "method": {"name": "r²SCAN, with Bader's analysis of the density", "program": "our DFT code", "known_error": "In our tests on over 100 crystals, our DFT code's and VASP's mean charges of an element differed by 0.01 e in the median, and by about 0.3 e at most, in perchlorates, where our DFT code's match a calculation with all the electrons."}, "notes": ["A Bader charge is not an oxidation state: in a salt it's usually smaller, and in an alloy it also counts how the atoms share the space.", "Our own script averages the atoms' charges, and gives any maximum of the density on a bond between two like atoms of a non-metal or metalloid to those atoms.", "The values leave out spin–orbit coupling.", "The remaining notes are on the crystal's structure and ground state.", "The gap in r²SCAN is typically 20 to 30% too narrow, by our tests."], "structure": {"cell": {"a": 5.098, "c": 10.836}, "sites": [["Al", "2c", "1/3", "2/3", 0.25], ["Ac", "2b", 0, 0, 0], ["Te", "2d", "2/3", "1/3", 0.25], ["O", "12i", 0.0015, 0.3828, 0.1504]], "relaxed_in": "r²SCAN", "starting_structure": "a calculated one from the Alexandria database"}, "values": {"mean_charges_e": {"Al": 2.59, "Ac": 2.44, "Te": 3.44, "O": -1.41}, "mean_basin_volumes_Å3": {"Al": 3.2, "Ac": 22.4, "Te": 8.4, "O": 14.6}}, "ground_state": {"method": "r²SCAN", "program": "our DFT code", "energy_above_hull_meV_per_atom": 0, "magnetic_order": "none"}, "run_times": {"this_property": ["Our DFT code, r²SCAN single point with Bader charges (18 atoms, 256 k-points): 19 s on 4 vCPUs (AMD EPYC)."]}}